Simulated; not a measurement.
{"formula": "Sr2Fe2OSe2F2", "space_group": "I4/mmm", "property": "magnetic ordering temperature, exchange couplings and magnons", "method": {"name": "r²SCAN fit to collinear orders' energies, with a classical Monte Carlo", "program": "The DFT code and UppASD 6.0.2", "known_error": "On insulators in our tests, it came within a quarter of the measured ordering temperature for 8 of 17, and was mostly too high."}, "notes": ["Those differ slightly, which adds to the error of any difference between the runs, and can by itself fail a check.", "The couplings are from the energies of collinear orders, with the relaxed crystal held. 13 runs were made, in cells of up to 36 atoms. The k-meshes have 32 to 147 points.", "The Curie–Weiss temperature is much rougher than an ordering temperature, and can have the wrong sign where couplings compete.", "A coupling's neighbours are the number of such pairs that an atom of its first site has, on average.", "With the same couplings, quantum spins S would have mean-field and Curie–Weiss temperatures (S + 1)/S times as large as these classical ones.", "For Cr, Mn, Fe and Ni, r²SCAN's couplings are about 1.2 to 2.2 times too strong (judging by Alaei et al., arXiv:2504.15764). Classical spins order too low, which partly hides that in the temperature.", "The remaining notes are on the crystal's structure and ground state.", "r²SCAN can choose the wrong magnetic order, or give one to a crystal that really has none.", "r²SCAN puts the magnetic metals Cr, Fe and Co too low in energy beside many of their compounds, so this crystal's energy above the hull may be too high."], "caution": "Some of these results are doubtful; see the notes after them.", "values": {"neel_temperature_K": 111, "mean_field_temperature_K": 297, "curie_weiss_temperature_K": -114, "model_keeps_the_order": true, "magnon_bandwidth_meV": 52, "fastest_magnon_speed_km_per_s": 15, "mean_spins_with_what_they_induce_μB": {"Fe": 4.0}, "chief_couplings": [{"pair": "Fe–Fe", "distance_Å": 2.88, "neighbours": 4, "spins": "half opposed", "J_meV": -1.7}, {"pair": "Fe–Fe", "distance_Å": 4.07, "neighbours": 2, "spins": "opposed", "J_meV": -26.5}, {"pair": "Fe–Fe", "distance_Å": 4.07, "neighbours": 2, "spins": "parallel", "J_meV": 13.5}, {"pair": "Fe–Fe", "distance_Å": 5.75, "neighbours": 4, "spins": "opposed", "J_meV": 0.8}]}, "structure": {"cell": {"a": 4.069, "c": 18.755}, "sites": [["Sr", "4e", 0, 0, 0.1746], ["Fe", "4c", 0, 0.5, 0], ["O", "2a", 0, 0, 0], ["Se", "4e", 0, 0, 0.4042], ["F", "4d", 0, 0.5, 0.25]], "relaxed_in": "r²SCAN", "starting_structure": "a calculated one from the Materials Project"}, "ground_state": {"method": "r²SCAN", "program": "dft", "energy_above_hull_meV_per_atom": 26, "magnetic_order": "antiferromagnetic"}, "notes_on_the_results": {"notes": ["They are fitted to E = −Σ J e·e over pairs of unit vectors, so a positive J favours parallel spins. There are 5 couplings, out to 9.4 Å, which take in those of longer bonds. Of the couplings, 1 is too small to tell from none, and taken as none. The fit has no separate term for one bond within that reach. The fit misses the energies by 0.50 meV per spin, where those energies span 65 meV per spin.", "All of one atom's couplings add up to: Fe +76.7 meV. In such a sum each counts as positive where it favours this order. In the model, parallel spins lie 53 meV per spin above this order, with the structure held.", "In the model this order is stable against every small turn, so no spiral, canting or other order lies lower.", "In one direction its order has next to no stiffness, since its layers or chains are hardly coupled or since couplings cancel, and a lone layer or chain of such spins never quite orders. So the Monte Carlo's figure is only an estimate: the temperature at which the order spreads across the finite sample that was simulated, or across one of its layers. Whether and where the real crystal orders would depend on its anisotropy and on quantum fluctuations, which are left out.", "The magnons are from linear spin-wave theory without anisotropy. The lowest branch's long waves travel at up to 11 km/s. Another branch, with little or no gap, reaches 15 km/s, by the same theory in our own scripts. The second is taken as the magnons' speed.", "The remaining notes are on the crystal's structure and ground state.", "Without a U, the gap in r²SCAN of a compound with moments on an open d shell can be several times too narrow."]}, "run_times": {"this_property": ["r²SCAN single point, 2 runs (spin-polarised): 12 s (18 atoms, 80 k-points) and 13 s (36 atoms, 32 k-points) on 16 vCPUs (AMD EPYC).", "r²SCAN single point, 5 runs (spin-polarised): from 13 s (9 atoms, 147 k-points) to 25 s (18 atoms, 75 k-points) on 4 vCPUs, summing to 99 s.", "r²SCAN single point, 3 runs (spin-polarised): from 17 s (9 atoms, 147 k-points) to 41 s (18 atoms, 64 k-points) on 4 vCPUs, summing to 96 s.", "r²SCAN single point, 3 runs (spin-polarised): from 28 s (18 atoms, 80 k-points) to 55 s (36 atoms, 32 k-points) on 16 vCPUs (AMD EPYC), summing to 2.1 min.", "UppASD, classical Heisenberg Monte Carlo temperature scan with the model's ground state and spin waves (8 spins and 48 couplings per cell, supercells of some thousands of spins): 38 s on 16 vCPUs (Intel Xeon).", "Together these used 64 vCPU-minutes."]}}